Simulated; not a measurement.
{"step": "TiBr2* → TiBr* + Br*", "face": "TiN(100)", "about": "Part of a network of reactions for the thermal atomic layer deposition of TiN on itself. The slab was cut from the crystal at rev-vdW-DF2's lattice (a = 4.230 Å), and is 6.4 Å thick, with its lowest 50% of atoms held and N and Ti outermost. In rev-vdW-DF2 it had the lowest surface energy of 6 endings with the film's own formula, of 6 low-index faces that aren't polar, each in its smallest cell. In rev-vdW-DF2's tests of this slab with Cl, CO and an adatom, a finer k-mesh than the energies' moved an energy of adsorption by up to 0.03 eV (1.4%), a wider cell (where the site was the same) by 0.010 eV (0.5%), and more held layers by 0.12 eV (6.2%), where the percentages are of those energies' mean size. Its low work function can bring the program's warning of density in the vacuum, but 7.5 Å more vacuum moved the energies of NH₃, NH₂ and Br by under 0.001 eV (0.1% of their binding). Vibrations are taken on a rigid slab, so by the reduced mass the stretch of a bond to one of its N, other than H's, can be a quarter or more too low.", "method": "Plane-wave PAW DFT in our DFT code. rev-vdW-DF2 made the structures and vibrations, from starts that learned potentials proposed, and r²SCAN+rVV10, optB88-vdW and RPBE are single points on those structures. optB88-vdW is close kin to rev-vdW-DF2, so their agreement shows little, and RPBE has no dispersion, so it binds large fragments too weakly. A star marks what is adsorbed. Each fragment is alone in its cell on a clean face, where a film that grows is crowded and rough. Energies are electronic, with no zero-point energy unless they say so. The slab is Ti48N48, with its lowest 48 atoms held, in a cell of 1.07 nm² by 22.5 Å, with a dipole correction. Its k-mesh is 2×2 shifted for structures and 3×3 for energies, which are extrapolated from a Gaussian smearing of 0.2 eV. Each energy had a search for lower electronic states. rev-vdW-DF2's also tested for a magnet, and the other methods have spin only where it found one. Wavenumbers are with the slab held still, so by the reduced mass the stretch of a bond to one of its atoms is too low, by up to about half where that atom is much the lighter. Reactants and products are each at their lowest found, and apart, from runs that aren't among those timed here. Atoms count as bonded within 1.22 times the sum of their covalent radii plus 0.1 Å, and hollows of different stacking aren't told apart.", "search": "The learned potential PET-MAD began 18 scans and 40 guesses with the bonds half made, and refined the lowest, which it also tried at 24 other places. Another learned potential climbed from 32 copies of the lowest tops. DFT tried 1 of the lowest paths, and a lower one may exist. Moves between sites and conformers are taken to be faster than the step. One calculator jumped between all these structures, which is the likely cause of any warning on its trajectory's energy.", "known_errors": ["Against 15 barriers of small molecules on Ru, Rh, Ir and NiAl, derived from measurements (three are those of functionals that match molecular beams, one of them RPBE), the mean absolute error was 0.41 eV (46% of the mean size) in rev-vdW-DF2, 0.50 (55%) in r²SCAN+rVV10, 0.35 (39%) in optB88-vdW and 0.16 (18%) in RPBE. On average rev-vdW-DF2 put the 7 from the gas 0.56 eV (77%) too low, the 5 splittings on the surface 0.29 eV (31%) too low and the 3 recombinations 0.28 eV (22%) too high. In rev-vdW-DF2, 29 differences between them of over 0.2 eV (0.87 on average) were 58% off, and 86% had the right sign. So rev-vdW-DF2 missed our pass mark (0.2 eV and 25%, with differences under 50% off and 85% right in sign). RPBE met it. Trends between faces are barely tested. No measured case had a halogen, a precursor or a large ligand, or was on Mo or a silicide.", "In all 26 whole reactions that were checked against tabulated enthalpies (of metal halides, carbonyls and RuO₄), all four methods put the way from the gaseous precursor to the film too far uphill, by a mean 1.6 to 1.9 eV a molecule (47% to 57% of the mean size). Their spread doesn't show this error, and how it's shared among the steps is unknown.", "A random 162 steps were searched again on PET-MAD alone, about three times as hard and from another seed. In rev-vdW-DF2 its top was over 0.1 eV lower (about 14% of a typical barrier) in 24, and that much higher in 11. Only 10 of the lower ones were converged saddles that lead to the products, and those were at most 0.5 eV lower.", "As a test of the program alone, VASP made r²SCAN+rVV10 single points on the same structures for 1099 steps of smaller fragments without spin. Its barriers differed from our DFT code's by a mean 0.004 eV (0.6% of their mean size), and by at most 0.03."], "outcome": "The top is a saddle that was converged on DFT's forces, with a negative curvature along its mode. DFT relaxations from its two sides gave the structures before and after it. Those could stop at 0.05 eV/Å, so either may be a shelf and no true minimum.", "top_above_the_reactants_eV": {"rev-vdW-DF2": 1.45, "r²SCAN+rVV10": 1.35, "optB88-vdW": 1.41, "RPBE": 1.35, "range": "0.10 eV, 7% of their mean size (0.10 eV without RPBE)"}, "reaction_energy_eV": {"rev-vdW-DF2": 1.37, "r²SCAN+rVV10": 1.21, "optB88-vdW": 1.32, "RPBE": 1.19, "range": "0.18 eV, 14% of their mean size (0.16 eV without RPBE)", "signs": "agree"}, "rates": {"about": "By transition-state theory, at kT/h over the highest in free energy of the top and the two sides, with no tunnelling, diffusion or count of equivalent paths. Where two fragments meet, a constant is per site, and is to be multiplied by both coverages. The adsorbate's atoms vibrate harmonically on a rigid slab, with imaginary modes and those under 50 cm⁻¹ raised to that, which understates the entropy of what is loosely bound.", "°C": [200, 300, 400], "forward": {"rev-vdW-DF2_zero_point_change_to_the_top_eV": -0.02, "rev-vdW-DF2_prefactor_over_the_top_at_300_°C_per_s": "4.9e+12", "log10_rate_constant_per_s": {"rev-vdW-DF2": [-2.6, 0.1, 2.0], "r²SCAN+rVV10": [-1.6, 0.9, 2.7], "optB88-vdW": [-2.2, 0.5, 2.3], "RPBE": [-1.5, 1.0, 2.7], "range": [1.1, 0.9, 0.7], "range_without_RPBE": [1.0, 0.8, 0.7]}}, "backward": {"rev-vdW-DF2_zero_point_change_to_the_top_eV": 0.0, "rev-vdW-DF2_prefactor_over_the_top_at_300_°C_per_s": "1.3e+12", "log10_rate_constant_per_s": {"rev-vdW-DF2": [11.3, 11.4, 11.5], "r²SCAN+rVV10": [10.6, 10.9, 11.1], "optB88-vdW": [11.2, 11.4, 11.5], "RPBE": [10.4, 10.7, 10.9], "range": [0.9, 0.7, 0.6], "range_without_RPBE": [0.7, 0.5, 0.4]}}}, "in_rev-vdW-DF2": {"apart": {"TiBr2*": "Ti to 1 N and 4 Ti; Br to 1 Ti (×2)", "TiBr*": "Ti to 1 N and 4 Ti; Br to 1 Ti", "Br*": "Br to 1 Ti"}, "along_the_path": {"before": {"eV_against_the_top_on_the_structures_mesh": -1.46, "parting_Ti1–Br2_Å": 2.44, "bonded": "Ti to 1 N and 4 Ti; Br to 1 Ti (×2)"}, "top": {"eV_against_the_top_on_the_structures_mesh": 0.0, "parting_Ti1–Br2_Å": 4.13, "bonded": "Ti to 1 N and 4 Ti; Br to 1 Ti (×2)"}, "after": {"eV_against_the_top_on_the_structures_mesh": -0.01, "parting_Ti1–Br2_Å": 4.63, "bonded": "Ti to 1 N and 4 Ti; Br to 1 Ti (×2)"}}, "at_the_top": {"bonds_to_the_slab_Å": {"Ti1–N(s)": [1.87], "Ti1–Ti(s)": [2.75, 2.87, 3.04, 3.17], "Br2–Ti(s)": [2.59], "Br3–Ti(s)": [2.82]}, "own_bonds_Å": {"Ti1–Br3": 2.47}, "bader_charge_e": -0.34, "bader_charges_e": {"Ti1": 0.97, "Br2": -0.67, "Br3": -0.65}, "work_function_eV": {"clean": 3.17, "with_it": 4.26}, "d_band_centre_of_the_bonded_atoms_when_clean_eV": 0.79, "moment_of_the_cell_μB": 1.11, "largest_move_of_a_slab_atom_Å": 0.17, "wavenumbers_cm-1": "23i 40 45 51 82 112 141 240 325", "structure_Å": "Ti1 0.00 0.00 1.86; Br2 -3.33 -2.33 2.58; Br3 2.16 0.78 2.77; Ti(s) -0.33 2.47 -0.10; Ti(s) 2.25 0.75 -0.05; Ti(s) -2.08 -0.09 -0.12; Ti(s) 0.56 -1.85 -0.10; N(s) 0.09 0.31 0.01; Ti(s) -3.62 -2.59 0.02"}}, "run_times": ["a search for a fragment's poses with the learned potential PET-MAD (99 atoms): 274 s on 16 vCPUs (AMD EPYC).", "a search for a step's saddles with the learned potential PET-MAD (99 atoms): 572 s on 16 vCPUs (AMD EPYC).", "rev-vdW-DF2 search for a saddle and its ends in our DFT code, with the learned potential PET-MAD choosing the steps (99 atoms): 1,312 s on 16 vCPUs (Intel Xeon).", "rev-vdW-DF2 relaxation of a slab in our DFT code (96 atoms): 72 s on 16 vCPUs (Intel Xeon).", "rev-vdW-DF2 single point on a slab in our DFT code, with a search for lower electronic states, 3 runs (96 to 99 atoms): 50 to 980 s each on 16 vCPUs (AMD EPYC, Intel Xeon).", "r²SCAN+rVV10 single point on a slab in our DFT code, with a search for lower electronic states, 2 runs (96 to 99 atoms): 131 to 2,043 s each on 16 vCPUs (AMD EPYC, Intel Xeon).", "optB88-vdW single point on a slab in our DFT code, with a search for lower electronic states, 2 runs (96 to 99 atoms): 105 to 1,161 s each on 16 vCPUs (Intel Xeon).", "RPBE single point on a slab in our DFT code, with a search for lower electronic states, 2 runs (96 to 99 atoms): 47 to 322 s each on 16 vCPUs (AMD EPYC, Intel Xeon).", "searches for saddles and their ends with a learned potential, and not DFT (99 atoms): 15 s on one shared H100.", "rev-vdW-DF2 force constants of an adsorbate by finite differences in our DFT code (99 atoms): 1,014 s on 16 vCPUs (Intel Xeon)."]}